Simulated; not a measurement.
{"formula": "SrB2O4", "space_group": "Cc", "property": "orbital make-up of the electronic states", "method": {"name": "r²SCAN, with Löwdin's projections of the states", "program": "our DFT code", "known_error": "In our tests on 61 crystals, our DFT code and VASP agreed within 0.05 eV on a centre and 1 point on a share nine times in ten, but another choice of orbitals often changes a share by 10 to 60% of itself, and typically moves a centre by 0.1 eV, or by 0.3 for an early metal's d and 0.7 for a metal's p."}, "notes": ["Our DFT code projects the states on free atoms' orbitals, made orthogonal by Löwdin's method, and our own script averages over energy, so counts and shares are approximate.", "A shell's centre is the mean energy of the middle 80% of its filled states, over all its element's atoms, and its marks are the means around their 10% and 90% points. Its count includes its share of the bonds, so a formally empty shell has one too.", "What a shell has below the lowest energy that is counted, as in the 2s bands of N, O and F, is left out, so its count can be short.", "Energies are from the valence-band top, and states are counted down to −12 eV. A shell may have gaps between its marks, so its centre is a mean and needn't be a level. Weight in a distant band can pull a mark far out, and the centre too.", "The shares of the highest filled and the lowest empty state are means over any states that are degenerate with them. Those within 0.3 eV can differ, since a flatter band nearby can outweigh that state.", "The empty d shell of Sr is projected on for the shares, and not for the counts.", "The d shell of Sr is wide enough to take in part of the neighbours' states, so its weight in the filled states can be too high.", "The remaining notes are on the crystal's structure and ground state.", "The gap in r²SCAN is typically 20 to 30% too narrow, by our tests."], "caution": "Some of these results are doubtful; see the notes after them.", "structure": {"cell": {"a": 5.372, "b": 12.472, "c": 4.822, "beta": 106.81}, "sites": [["Sr", "4a", 0, 0.1521, 0], ["B", "4a", 0.0806, 0.4811, 0.9068], ["B", "4a", 0.3151, 0.1308, 0.6001], ["O", "4a", 0.1295, 0.2056, 0.5457], ["O", "4a", 0.2357, 0.4894, 0.7045], ["O", "4a", 0.3497, 0.0553, 0.8164], ["O", "4a", 0.4764, 0.1278, 0.4192]], "relaxed_in": "r²SCAN", "starting_structure": "a calculated one from the Open Quantum Materials Database"}, "values": {"filled_shells": {"B 2p": {"electrons_per_atom": 1.1, "centre_eV": -4.76, "lower_mark_eV": -7.1, "upper_mark_eV": -2.1}, "O 2p": {"electrons_per_atom": 5.0, "centre_eV": -2.56, "lower_mark_eV": -6.6, "upper_mark_eV": -0.4}}, "shares_within_0.3_eV_of_the_valence_band_top_percent": {"O 2p": 95, "Sr 4d": 2, "B 2p": 1, "the rest": 2}, "shares_within_0.3_eV_of_the_conduction_band_bottom_percent": {"Sr 4d": 8, "O 2p": 3, "B 2p": 1, "the rest": 88}, "shares_of_the_highest_filled_state_percent": {"O 2p": 95, "Sr 4d": 3, "the rest": 1}, "shares_of_the_lowest_empty_state_percent": {"Sr 4d": 6, "O 2p": 1, "the rest": 93}}, "ground_state": {"method": "r²SCAN", "program": "our DFT code", "energy_above_hull_meV_per_atom": 49, "magnetic_order": "none"}, "notes_on_the_results": {"notes": ["The rest of the states lies in shells that aren't named, such as most elements' outer s, or in no orbital, as between the atoms. At the conduction-band bottom it is so large that the named shells are a poor description. Most metals' empty p shells aren't projected on, so their neighbours' counts and shares take in part of that weight.", "The remaining notes are on the crystal's structure and ground state.", "The crystal lies 49 meV per atom above another structure of this formula, one built by analogy with a form of SrB₂S₄, in space group P2_1/c.", "Another structure of this formula, a measured one (COD 2004652) in space group Pbcn, lies 41 meV per atom below the crystal."]}, "run_times": {"this_property": ["Our DFT code, r²SCAN single point with density of states, 2 runs (14 atoms, 6×6×6 k-mesh, 12×12×12 k-mesh for the density of states): 33 to 45 s each on 16 vCPUs (AMD EPYC).", "Of these, the runs added for the analysis of the shells (methods run: r²SCAN) used 12 vCPU-minutes.", "Of these, the runs added for the analysis of the band edges (methods run: r²SCAN) used 8.8 vCPU-minutes.", "A calculation may also rest on runs that weren't added for it."]}}